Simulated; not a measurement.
{"formula": "La3Bi5O12", "space_group": "I-43m", "property": "large polarons", "method": {"name": "r²SCAN, by Fröhlich's model and Feynman's solution of it, from the band masses, the Born charges and the vibrations at Γ", "program": "dft", "known_error": "In our tests on six simple semiconductors and halides, the electrons' coupling lay within 20% of the value that follows from measurements in five (listed by Devreese, arXiv:cond-mat/0004497) and was half of it in CuCl (whose measured phonon we took from memory), and holes, edges of d or f bands and compounds of Pb, Bi or Po weren't tested."}, "notes": ["Spin–orbit coupling is left out. Where an edge is made of the levels of Bi, other than s levels, it can change that carrier's mass severalfold, and the other values change with the mass.", "Masses are in electron masses, at the polar phonons' energy from each band edge, and α is the Fröhlich coupling. The model leaves out short-range forces, which can trap a carrier whatever its α.", "Here k is in the reciprocal vectors of the cell that is given.", "The remaining notes are on the crystal's structure and ground state.", "With spin–orbit coupling a gap in r²SCAN is usually too narrow, so it needn't be nearer the real one than the gap without."], "caution": "The crystal's structure or ground state is in some doubt; see the notes after the results.", "values": {"electron_frohlich_coupling": null, "electron_polaron_binding_meV": null, "electron_polaron_mass_m_e": null, "hole_frohlich_coupling": 8.39, "hole_polaron_binding_meV": null, "hole_polaron_mass_m_e": null, "mean_longitudinal_polar_phonon_meV": 50}, "structure": {"cell": {"a": 11.355}, "sites": [["La", "12d", 0.25, 0.5, 0], ["Bi", "8c", 0.2446, 0.2446, 0.2446], ["Bi", "12e", 0.2786, 0, 0], ["O", "24g", 0.1032, 0.1032, 0.3884], ["O", "24g", 0.1359, 0.1359, 0.6621]], "relaxed_in": "r²SCAN", "starting_structure": "a guess, made by putting other elements into another crystal's structure, and relaxing or resizing it with learned potentials"}, "ground_state": {"method": "r²SCAN", "program": "dft", "energy_above_hull_meV_per_atom": 0, "magnetic_order": "none"}, "notes_on_the_results": {"notes": ["ε∞ is 4.70 and ε₀ is 18.9, and 1/ε∞ − 1/ε₀, as a mean over directions, is 0.160. The longitudinal polar modes that screen most lie between 19 and 78 meV. One mean stands for them only roughly.", "Electrons, at a point near k = (0.27, 0.2, 0.2): the conductivity mass is 2.9, and α uses ⟨√m⟩² = 3.8. Summed over the polar modes, α is 5.34, and with a mean phonon of 50 meV the length √(ħ/2mω) is 4.5 Å. The polaron is bound by 289 meV, and its mass is 17. With the band's anisotropy, the coupling adds to the polaron's mass, to first order, as α = 6.22 would in a round band. By direction and band, the masses run from about 1.2 to 17 or more, so one mass stands for them only roughly. The polaron's mass is unsure, since at so strong a coupling it rises steeply with any error in α, and the carrier may trap itself. None of these numbers for the electrons counts as a value, since in some directions their band turns back short of the energy at which its mass is fitted, so that the fitted masses jump from one direction to the next.", "Holes, at a point near k = (0.2, 0.2, 0): the conductivity mass is 6.8, and α uses ⟨√m⟩² = 9.4. Summed over the polar modes, α is 8.39, and with a mean phonon of 50 meV the length √(ħ/2mω) is 2.9 Å. The polaron is bound by 518 meV, and its mass is 300. By direction and band, the masses run from about 5.5 to 24 or more, so one mass stands for them only roughly. The polaron's binding and mass count as no value, since so strongly coupled a carrier may well trap itself and hop, which a large polaron's model doesn't describe. The conductivity mass and the polaron's mass are unsure, since they depend on how the band is interpolated and averaged between the calculated directions.", "Each band within 0.12 eV of an edge is calculated out to 0.4 Å⁻¹ from it, and interpolated smoothly between the calculated directions. The conductivity mass is from the carriers' mean squared speed in those bands, by Boltzmann's weights. Their kT is set to two fifths of the phonons' energy, so that a parabolic band's current would be carried at that energy.", "For the coupling and the range of masses, a band is taken as a parabola in each direction, which understates α and the polaron's mass where it flattens further out. Where it doesn't reach the phonons' energy, the parabola is fitted where it comes nearest to that, and is rough. In the coupling, a split-off band counts by its Boltzmann factor at 300 K, or is left out if it's over 0.04 eV away and flat in some direction. A polaron's mass is the conductivity mass times the factor that Feynman's whole solution gives for the ellipsoid that best fits its band.", "The remaining notes are on the crystal's structure and ground state.", "The ground state's band edges weren't searched for again with spin–orbit coupling, so its gap with that may be too wide.", "Without spin–orbit coupling, a wide gap in r²SCAN of an oxide of Bi is typically within about 10% of the measured edge of absorption."]}, "run_times": {"this_property": ["r²SCAN DFPT Γ-point phonons, permittivity and Born charges with their ground state (40 atoms, 3×3×3 k-mesh, further k-points of its own for the field's response): 2.4 min on 16 vCPUs (AMD EPYC).", "r²SCAN single point with band energies, 2 runs (40 atoms, 3×3×3 k-mesh): 98 s (bands at 91 k-points) and 4.2 min (bands at 197 k-points) on 16 vCPUs (AMD EPYC).", "r²SCAN single point with band energies (40 atoms, 3×3×3 k-mesh, bands at 1 k-point): 27 s on 4 vCPUs (AMD EPYC).", "Together these used 2.2 vCPU-hours."]}}